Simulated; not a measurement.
{"formula": "Sr2Ir2GaSi", "space_group": "P4mm", "property": "plasma frequency and Fermi velocity", "method": {"name": "r²SCAN", "program": "The DFT code and BoltzTraP2 26.3.1", "known_error": "In our tests on 28 metals, its plasma frequencies missed the measured ones by 13% in the median and were mostly too high, most of all in the magnets Fe and FeSn, at 1.7 and 2.6 times the measured."}, "notes": ["BoltzTraP2 interpolated the bands from 354 irreducible k-points. The sums over the Fermi surface are at 300 K, without spin–orbit coupling. The plasma frequency is Drude's, unscreened. All electrons are taken to have one mean free path λ, which isn't calculated. Correlations that make electrons heavier are left out."], "values": {"plasma_frequency_eV": 3.21, "rms_fermi_velocity_1e5_m_per_s": 4.46, "resistivity_times_mean_free_path_1e-16_ohm_m2": 21.9, "lowest_plasma_frequency_eV": 3.15, "highest_plasma_frequency_eV": 3.33, "resistivity_times_mean_free_path_along_best_axis_1e-16_ohm_m2": 21.0, "resistivity_times_mean_free_path_along_worst_axis_1e-16_ohm_m2": 22.3}, "structure": {"cell": {"a": 4.244, "c": 7.726}, "sites": [["Sr", "1a", 0, 0, 0], ["Sr", "1b", 0.5, 0.5, 0.3709], ["Ir", "2c", 0.5, 0, 0.6915], ["Ga", "1a", 0, 0, 0.5117], ["Si", "1b", 0.5, 0.5, 0.8348]], "relaxed_in": "r²SCAN", "starting_structure": "a calculated one from the Open Quantum Materials Database"}, "ground_state": {"method": "r²SCAN", "program": "dft", "energy_above_hull_meV_per_atom": 8, "magnetic_order": "none"}, "notes_on_the_results": {"notes": ["The plasma frequency is 3.15 eV in the ab plane and 3.33 along c, with a root mean square of 3.21. On their own k-mesh, these sums have 0.46 states per eV and atom at the Fermi level.", "The resistivity times λ is 22.3 × 10⁻¹⁶ Ω m² in the ab plane and 21.0 along c, with a harmonic mean of 21.9."]}, "run_times": {"this_property": ["r²SCAN single point with band energies, 2 runs (6 atoms, 405 k-points): 20 s (bands at 147 k-points) and 21 s (bands at 65 k-points) on 4 vCPUs (AMD EPYC).", "r²SCAN single point with band energies, 3 runs (6 atoms, 405 k-points): from 11 s (bands at 354 k-points) to 14 s (bands at 320 k-points) on 16 vCPUs (AMD EPYC), summing to 38 s.", "BoltzTraP2, band interpolation and Boltzmann transport, 3 runs (6 atoms, 4 bands): from 3 s (65 irreducible k-points) to 4 s (354 irreducible k-points) on 4 vCPUs (AMD EPYC), summing to 10 s.", "Together these used 14 vCPU-minutes."]}}